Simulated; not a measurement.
{"step": "Ni(Cp)* → Ni(cyclo[CCHCHCHCH])* + H*", "abbreviations": {"Cp": "cyclopentadienyl, C5H5"}, "face": "Ni₂Al₃(10-11)", "about": "Part of a network of reactions for the thermal atomic layer deposition of Ni2Al3 on itself. The slab was cut from the crystal at rev-vdW-DF2's lattice (a = 4.023, c = 4.895 Å), and is 8.5 Å thick, with its lowest 56% of atoms held and Al outermost. In rev-vdW-DF2 it had the lowest surface energy of 27 endings of 9 low-index faces that aren't polar, each in its smallest cell, at chemical potentials midway between those of the film's equilibria with its two neighbouring solids. In rev-vdW-DF2's tests of this slab with Cl, CO and an adatom, a finer k-mesh than the energies' moved an energy of adsorption by up to 0.01 eV (0.9%), a wider cell (where the site was the same) by 0.01 eV (0.9%), and more held layers by 0.04 eV (2.9%), where the percentages are of those energies' mean size.", "method": "Plane-wave PAW DFT in our DFT code. rev-vdW-DF2 made the structures and vibrations, from starts that learned potentials proposed, and r²SCAN+rVV10, optB88-vdW and RPBE are single points on those structures. optB88-vdW is close kin to rev-vdW-DF2, so their agreement shows little, and RPBE has no dispersion, so it binds large fragments too weakly. A star marks what is adsorbed. Each fragment is alone in its cell on a clean face, where a film that grows is crowded and rough. Energies are electronic, with no zero-point energy unless they say so. The slab is Al60Ni30, with its lowest 50 atoms held, in a cell of 1.21 nm² by 25 Å, with a dipole correction. Its k-mesh is 2×2 shifted for structures and 3×3 for energies, which are extrapolated from a Gaussian smearing of 0.2 eV. Each energy had a search for lower electronic states. rev-vdW-DF2's also tested for a magnet, and the other methods have spin only where it found one. Wavenumbers are with the slab held still, so by the reduced mass the stretch of a bond to one of its atoms is too low, by up to about half where that atom is much the lighter. Reactants and products are each at their lowest found, and apart, from runs that aren't among those timed here. Atoms count as bonded within 1.22 times the sum of their covalent radii plus 0.1 Å, and hollows of different stacking aren't told apart.", "search": "The learned potential PET-MAD began 18 scans and 40 guesses with the bonds half made, and refined the lowest, which it also tried at 24 other places. Another learned potential climbed from 32 copies of the lowest tops. DFT tried 2 of the lowest paths, and a lower one may exist. Moves between sites and conformers are taken to be faster than the step. One calculator jumped between all these structures, which is the likely cause of any warning on its trajectory's energy.", "known_errors": ["Against 15 barriers of small molecules on Ru, Rh, Ir and NiAl, derived from measurements (three are those of functionals that match molecular beams, one of them RPBE), the mean absolute error was 0.41 eV (46% of the mean size) in rev-vdW-DF2, 0.50 (55%) in r²SCAN+rVV10, 0.35 (39%) in optB88-vdW and 0.16 (18%) in RPBE. On average rev-vdW-DF2 put the 7 from the gas 0.56 eV (77%) too low, the 5 splittings on the surface 0.29 eV (31%) too low and the 3 recombinations 0.28 eV (22%) too high. In rev-vdW-DF2, 29 differences between them of over 0.2 eV (0.87 on average) were 58% off, and 86% had the right sign. So rev-vdW-DF2 missed our pass mark (0.2 eV and 25%, with differences under 50% off and 85% right in sign). RPBE met it. Trends between faces are barely tested. No measured case had a halogen, a precursor or a large ligand, or was on Mo or a silicide.", "In all 26 whole reactions that were checked against tabulated enthalpies (of metal halides, carbonyls and RuO₄), all four methods put the way from the gaseous precursor to the film too far uphill, by a mean 1.6 to 1.9 eV a molecule (47% to 57% of the mean size). Their spread doesn't show this error, and how it's shared among the steps is unknown.", "A random 162 steps were searched again on PET-MAD alone, about three times as hard and from another seed. In rev-vdW-DF2 its top was over 0.1 eV lower (about 14% of a typical barrier) in 24, and that much higher in 11. Only 10 of the lower ones were converged saddles that lead to the products, and those were at most 0.5 eV lower.", "As a test of the program alone, VASP made r²SCAN+rVV10 single points on the same structures for 1099 steps of smaller fragments without spin. Its barriers differed from our DFT code's by a mean 0.004 eV (0.6% of their mean size), and by at most 0.03."], "outcome": "The top is a saddle that was converged on DFT's forces, with a negative curvature along its mode. DFT relaxations from its two sides gave the structures before and after it. Those could stop at 0.05 eV/Å, so either may be a shelf and no true minimum.", "top_above_the_reactants_eV": {"rev-vdW-DF2": 1.57, "r²SCAN+rVV10": 1.71, "optB88-vdW": 1.6, "RPBE": 1.71, "range": "0.14 eV, 8% of their mean size (0.14 eV without RPBE)"}, "reaction_energy_eV": {"rev-vdW-DF2": 0.26, "r²SCAN+rVV10": 0.27, "optB88-vdW": 0.21, "RPBE": 0.33, "range": "0.12 eV, 45% of their mean size (0.06 eV without RPBE)", "signs": "agree"}, "rates": {"about": "By transition-state theory, at kT/h over the highest in free energy of the top and the two sides, with no tunnelling, diffusion or count of equivalent paths. Where two fragments meet, a constant is per site, and is to be multiplied by both coverages. The adsorbate's atoms vibrate harmonically on a rigid slab, with imaginary modes and those under 50 cm⁻¹ raised to that, which understates the entropy of what is loosely bound.", "°C": [200, 300, 400], "forward": {"rev-vdW-DF2_zero_point_change_to_the_top_eV": -0.21, "rev-vdW-DF2_prefactor_over_the_top_at_300_°C_per_s": "1.4e+12", "log10_rate_constant_per_s": {"rev-vdW-DF2": [-2.4, 0.2, 2.0], "r²SCAN+rVV10": [-3.9, -1.0, 1.0], "optB88-vdW": [-2.7, 0.0, 1.8], "RPBE": [-3.8, -1.0, 1.0], "range": [1.5, 1.2, 1.0], "range_without_RPBE": [1.5, 1.2, 1.0]}}, "backward": {"rev-vdW-DF2_zero_point_change_to_the_top_eV": -0.07, "rev-vdW-DF2_prefactor_over_the_top_at_300_°C_per_s": "9.0e+12", "log10_rate_constant_per_s": {"rev-vdW-DF2": [-0.3, 2.1, 3.7], "r²SCAN+rVV10": [-1.7, 0.9, 2.7], "optB88-vdW": [-1.1, 1.4, 3.1], "RPBE": [-0.9, 1.5, 3.3], "range": [1.4, 1.2, 1.0], "range_without_RPBE": [1.4, 1.2, 1.0]}}}, "in_rev-vdW-DF2": {"apart": {"Ni(Cp)*": "Ni to 4 Al", "Ni(cyclo[CCHCHCHCH])*": "Ni to 4 Al; C to 1 Al", "H*": "H to 1 Al"}, "along_the_path": {"before": {"eV_against_the_top_on_the_structures_mesh": -1.6, "parting_C2–H3_Å": 1.09, "bonded": "Ni to 4 Al"}, "top": {"eV_against_the_top_on_the_structures_mesh": 0.0, "parting_C2–H3_Å": 1.58, "bonded": "Ni to 4 Al; C to 1 Al; H to 1 Al"}, "after": {"eV_against_the_top_on_the_structures_mesh": -1.13, "parting_C2–H3_Å": 3.22, "bonded": "Ni to 4 Al; C to 1 Al; H to 1 Al"}}, "at_the_top": {"bonds_to_the_slab_Å": {"Ni1–Al(s)": [2.37, 2.42, 2.43, 2.47], "C2–Al(s)": [2.1], "H3–Al(s)": [1.9]}, "own_bonds_Å": {"Ni1–C2": 2.1, "Ni1–C4": 2.1, "C2–C4": 1.46, "Ni1–C6": 2.17, "C4–C6": 1.42, "Ni1–C8": 2.19, "C6–C8": 1.43, "Ni1–C10": 2.16, "C2–C10": 1.45, "C8–C10": 1.42}, "bader_charge_e": -2.49, "bader_charges_e": {"Ni1": -1.36, "C2": -0.57, "C4": -0.13, "C6": -0.1, "C8": -0.1, "C10": -0.11}, "work_function_eV": {"clean": 3.87, "with_it": 3.79}, "largest_move_of_a_slab_atom_Å": 0.35, "wavenumbers_cm-1": "1382i 77 107 135 163 175 206 276 293 380 555 608 770 776 784 813 820 846 867 882 982 1019 1038 1089 1147 1254 1307 1376 1382 3093 3110 3129 3143", "structure_Å": "Ni1 0.00 0.00 1.51; C2 0.74 1.84 2.20; H3 0.72 3.35 1.73; C4 -0.61 1.62 2.70; H5 -1.45 2.29 2.52; C6 -0.64 0.47 3.53; H7 -1.52 0.07 4.04; C8 0.68 -0.06 3.59; H9 0.99 -0.95 4.14; C10 1.53 0.78 2.82; H11 2.59 0.62 2.66; Al(s) -1.60 0.93 -0.05; Al(s) 1.62 -1.00 0.02; Al(s) 1.06 1.74 0.13; Al(s) -0.96 -1.67 0.14; Al(s) 0.35 4.51 0.27"}}, "run_times": ["a search for a fragment's poses with the learned potential PET-MAD (101 atoms): 1,367 s on 16 vCPUs (Intel Xeon).", "a search for a step's saddles with the learned potential PET-MAD (101 atoms): 4,221 s on 16 vCPUs (Intel Xeon).", "rev-vdW-DF2 search for a saddle and its ends in our DFT code, with the learned potential PET-MAD choosing the steps (101 atoms): 1,930 s on 16 vCPUs (Intel Xeon).", "rev-vdW-DF2 relaxation of a slab in our DFT code (90 atoms): 31 s on 16 vCPUs (AMD EPYC).", "rev-vdW-DF2 single point on a slab in our DFT code, with a search for lower electronic states, 3 runs (90 to 101 atoms): 43 to 650 s each on 16 vCPUs (AMD EPYC, Intel Xeon).", "r²SCAN+rVV10 single point on a slab in our DFT code, with a search for lower electronic states, 2 runs (90 to 101 atoms): 119 to 135 s each on 16 vCPUs (AMD EPYC).", "optB88-vdW single point on a slab in our DFT code, with a search for lower electronic states, 2 runs (90 to 101 atoms): 32 to 75 s each on 16 vCPUs (AMD EPYC, Intel Xeon).", "RPBE single point on a slab in our DFT code, with a search for lower electronic states, 2 runs (90 to 101 atoms): 42 to 106 s each on 16 vCPUs (AMD EPYC, Intel Xeon).", "searches for saddles and their ends with a learned potential, and not DFT (101 atoms): 29 s on one shared H100.", "rev-vdW-DF2 force constants of an adsorbate by finite differences in our DFT code, 2 runs (101 atoms): 529 to 777 s each on 16 vCPUs (AMD EPYC, Intel Xeon)."]}